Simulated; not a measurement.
{"formula": "AgH2As3O9", "space_group": "P-1", "property": "band gap", "method": {"name": "HSE06, without phonons or spin–orbit coupling, but for the values that name the coupling", "program": "dft", "known_error": "In our tests on 80 compounds of Cu or Ag, HSE06 missed the measured gap by 0.35 eV on average, and was usually too narrow."}, "notes": ["HSE06's band edges were sought on its k-mesh, at points where the ground state's bands lie at or near their edges, and where its own levels pointed to a narrower gap. So a place that symmetry doesn't fix is usually taken from those bands, and is only rough.", "Coordinates of k are in the reciprocal axes of the conventional cell."], "values": {"band_gap_eV": 2.75, "gap_type": "indirect", "valence_top_at": "near k = (−0.19, 0.41, 0.33)", "conduction_bottom_at": "Γ", "least_direct_gap_eV": 2.82, "least_direct_gap_at": "Γ", "band_gap_with_spin_orbit_eV": 2.7}, "structure": {"cell": {"a": 7.197, "b": 7.673, "c": 7.914, "alpha": 110.82, "beta": 106.55, "gamma": 105.59}, "sites": [["Ag", "2i", 0.2012, 0.175, 0.4598], ["H", "2i", 0.1463, 0.8179, 0.8944], ["H", "2i", 0.3669, 0.6303, 0.5719], ["As", "2i", 0.1278, 0.6501, 0.3319], ["As", "2i", 0.3166, 0.1685, 0.0484], ["As", "2i", 0.3441, 0.564, 0.0234], ["O", "2i", 0.099, 0.8541, 0.4566], ["O", "2i", 0.1054, 0.5561, 0.8534], ["O", "2i", 0.1159, 0.9308, 0.8815], ["O", "2i", 0.1853, 0.316, 0.0016], ["O", "2i", 0.2174, 0.5319, 0.4637], ["O", "2i", 0.3073, 0.715, 0.2356], ["O", "2i", 0.405, 0.2095, 0.281], ["O", "2i", 0.4122, 0.4332, 0.8207], ["O", "2i", 0.4888, 0.8131, 0.0394]], "relaxed_in": "r²SCAN", "starting_structure": "a measured one from the Crystallography Open Database"}, "ground_state": {"method": "r²SCAN", "program": "dft", "energy_above_hull_meV_per_atom": 0, "band_gap_eV": 1.44, "magnetic_order": "none"}, "notes_on_the_results": {"notes": ["The gap with spin–orbit coupling is HSE06's, less the 0.05 eV that the coupling takes from the gap in r²SCAN on this structure."]}, "run_times": {"this_property": ["HSE06 single point with band energies (30 atoms, 48 k-points, bands at 5 k-points): 69 s on 32 vCPUs (AMD EPYC).", "r²SCAN+SOC single point with band energies (30 atoms, 36 k-points, with a search for the band edges over many further k-points): 42 s on 16 vCPUs (AMD EPYC).", "Together these used 48 vCPU-minutes.", "Of these, the runs added for a study of the band edges with spin–orbit coupling (methods run: r²SCAN+SOC) used 11 vCPU-minutes.", "A calculation may also rest on runs that weren't added for it."]}}